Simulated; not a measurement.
{"formula": "LaPdBi", "space_group": "F-43m", "property": "relaxed structure and ground state", "method": {"name": "r²SCAN+D4", "program": "dft", "in_general": "The crystal is relaxed with density functional theory in a plane-wave PAW code, using r²SCAN+D4, with spin. That is r²SCAN, a meta-GGA functional, with the D4 correction for dispersion forces. DFT starts from a learned potential's guess (PET-MAD or PET-OMat) where that lies near the starting structure, and from the starting structure too where the guess goes far. A few collinear magnetic orders are tried wherever a moment survives, and the relaxation keeps the starting symmetry unless such an order lowers it. All this is at 0 K, for perfectly ordered crystals, without zero-point energy, spin–orbit coupling or a Hubbard U. D4 adds an attraction between pairs of atoms, whose strength goes by their elements, their numbers of neighbours and their estimated charges, and a term for triples. For many elements the pairs' strength can change abruptly with the number of neighbours, which put steps of up to 40 meV per atom in the energies of their measured crystals as we scaled the cells. Such steps turned up with Be, Na, Mg, K, Ca, Cr, Mn, Fe, Co, Ni, Rb, Sr, Tc, Ru, Pd, In, Sn, Cs, Ba, Eu, Re, Os, Tl and Pb, though seldom with some of them. Smaller ones, of up to about 7 meV per atom, also turned up with some of the other elements, most often Mo and W.", "caveats": ["Spin–orbit coupling, which is left out, may narrow or close this gap. In our tests on 266 insulators with bismuth, pooled over methods from PBE and r²SCAN to hybrids and G₀W₀, it took 0.45 eV off the gap in the median, and up to 1.7."]}, "notes": ["The dispersion term of r²SCAN+D4 can change abruptly with an atom's number of neighbours. As we scaled measured crystals' cells, this put steps of up to 23 meV per atom in the energies of some with Pd. We didn't check this crystal or its elements' references for such a step. One could make its cell and energy wrong."], "structure": {"cell": {"a": 6.903}, "sites": [["La", "4a", 0, 0, 0], ["Pd", "4c", 0.25, 0.25, 0.25], ["Bi", "4b", 0.5, 0.5, 0.5]], "relaxed_in": "r²SCAN+D4", "starting_structure": "a calculated one from the Materials Project", "before_relaxation": {"space_group": "F-43m", "cell": {"a": 6.925}, "sites": [["La", "4a", 0, 0, 0], ["Pd", "4c", 0.25, 0.25, 0.25], ["Bi", "4b", 0.5, 0.5, 0.5]]}}, "values": {"volume_Å3_per_atom": 27.42, "density_g_per_cm3": 9.17, "formation_energy_eV_per_atom": -1.1, "band_gap_eV": 0.37, "least_direct_gap_eV": 0.68, "magnetic_order": "none"}, "notes_on_the_results": {"notes": ["Relaxed LaPdBi: space group F-43m, 3 atoms in the primitive cell, 27.42 Å³ per atom, 9.17 g/cm³", "Neighbours: La has 4 Pd at 2.99 Å and 6 Bi at 3.45 Å. Pd has 4 Bi at 2.99 Å and 4 La at 2.99 Å. Bi has 4 Pd at 2.99 Å and 6 La at 3.45 Å.", "Formation energy: −1.100 eV per atom, from double hcp La (space group P6_3/mmc), fcc Pd (space group Fm-3m, ferromagnetic in r²SCAN+D4, unlike the real metal; the moments lower it by about 10 meV per atom) and rhombohedral Bi (space group R-3m).", "Magnetism: no moments survive from a start with parallel spins.", "Band gap (r²SCAN+D4): 0.37 eV, indirect, from Γ to a point near k = (0.75, 0, 0). The least direct gap is 0.68 eV, at Γ. Spin–orbit coupling, which is left out, may narrow or close this gap. In our tests on 266 insulators with bismuth, pooled over methods from PBE and r²SCAN to hybrids and G₀W₀, it took 0.45 eV off the gap in the median, and up to 1.7. Here k is in the reciprocal axes of the conventional cell."]}, "run_times": {"this_calculation": ["r²SCAN+D4 single point, 4 runs (3 atoms): from 3 s (5×5×5 k-mesh, light settings) to 19 s (8×8×8 k-mesh) on 4 vCPUs, summing to 46 s.", "r²SCAN+D4 relaxation (3 atoms, 6×6×6 k-mesh, 4 steps): 7 s on 4 vCPUs (AMD EPYC).", "r²SCAN+D4 single point with band energies, 2 runs (3 atoms, 7×7×7 k-mesh): 12 s (bands at 8 k-points) and 20 s (bands at 69 k-points) on 4 vCPUs (Intel Xeon).", "Together these used 5.7 vCPU-minutes."]}}